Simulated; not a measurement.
{"formula": "BaPd2Bi", "space_group": "Pmmn", "property": "plasma frequency and Fermi velocity", "method": {"name": "r²SCAN+rVV10", "program": "The DFT code and BoltzTraP2 26.3.1", "known_error": "In our tests on 28 metals, its plasma frequencies missed the measured ones by 13% in the median and were mostly too high, most of all in the magnets Fe and FeSn, at 1.7 and 2.6 times the measured."}, "notes": ["BoltzTraP2 interpolated the bands from 1120 irreducible k-points. The sums over the Fermi surface are at 300 K, without spin–orbit coupling. The plasma frequency is Drude's, unscreened. All electrons are taken to have one mean free path λ, which isn't calculated. Correlations that make electrons heavier are left out."], "values": {"plasma_frequency_eV": 3.45, "rms_fermi_velocity_1e5_m_per_s": 5.2, "resistivity_times_mean_free_path_1e-16_ohm_m2": 23.4, "lowest_plasma_frequency_eV": 1.73, "highest_plasma_frequency_eV": 4.68, "resistivity_times_mean_free_path_along_best_axis_1e-16_ohm_m2": 13.6, "resistivity_times_mean_free_path_along_worst_axis_1e-16_ohm_m2": 57.2}, "structure": {"origin_choice": 2, "cell": {"a": 4.846, "b": 7.288, "c": 5.949}, "sites": [["Ba", "2a", 0.25, 0.25, 0.1419], ["Pd", "4e", 0.25, 0.0561, 0.605], ["Bi", "2b", 0.25, 0.75, 0.3257]], "relaxed_in": "r²SCAN+rVV10", "starting_structure": "a calculated one from the Alexandria database"}, "ground_state": {"method": "r²SCAN+rVV10", "program": "dft", "energy_above_hull_meV_per_atom": 19, "magnetic_order": "none"}, "notes_on_the_results": {"notes": ["The plasma frequency is 4.68 eV along a, 3.30 along b and 1.73 along c, with a root mean square of 3.45. On their own k-mesh, these sums have 0.44 states per eV and atom at the Fermi level.", "The resistivity times λ is 13.6 × 10⁻¹⁶ Ω m² along a, 27.1 along b and 57.2 along c, with a harmonic mean of 23.4."]}, "run_times": {"this_property": ["r²SCAN+rVV10 single point with band energies, 7 runs (8 atoms, 240 k-points): from 10 s (bands at 72 k-points) to 40 s (bands at 1,120 k-points) on 16 vCPUs (AMD EPYC), summing to 2.0 min.", "BoltzTraP2, band interpolation and Boltzmann transport, 4 runs (8 atoms, 5 bands): from 3 s (72 irreducible k-points) to 9 s (1,120 irreducible k-points) on 4 vCPUs (AMD EPYC), summing to 21 s.", "Together these used 34 vCPU-minutes."]}}